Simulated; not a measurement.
{"formula": "LuTaO4", "space_group": "P2/c", "property": "point defect", "of": {"defect": "N on O's site", "site": ["O", "4g", 0.2669, 0.4328, -0.001]}, "method": {"name": "HSE06 supercell at one k-point, with the atoms held where r²SCAN left them after a search in PBEsol, and corrected for its size", "program": "VASP 6.6.1, with our DFT code for the band gap and the permittivities, and pydefect 0.10.1 for the correction", "known_error": "Only two deep acceptors' levels were checked, which were 0.06 and 0.13 eV deeper than measured."}, "notes": ["In such a compound of Ta, HSE06's gap may be too wide as well as too narrow, and the levels' depths err with it.", "The remaining notes are on the crystal's structure and ground state.", "In a wide-gap oxide of Ti, V, Nb, Ta, Mo or W, the gap in r²SCAN is typically 0 to 15% below the measured edge of absorption, by our tests.", "With spin–orbit coupling a gap in r²SCAN is usually too narrow, so it needn't be nearer the real one than the gap without."], "caution": "Some of these results are doubtful; see the notes after them.", "structure": {"cell": {"a": 5.054, "b": 5.426, "c": 5.232, "beta": 96.04}, "sites": [["Lu", "2e", 0, 0.231, 0.25], ["Ta", "2f", 0.5, 0.6968, 0.25], ["O", "4g", 0.2476, 0.0832, 0.595], ["O", "4g", 0.2669, 0.4328, -0.001]], "relaxed_in": "r²SCAN", "starting_structure": "a calculated one from the Materials Project"}, "values": {"host_band_gap_eV": 5.75, "stable_charges": [3, 2, -1], "further_charges_may_be_stable": true, "transition_levels": [{"charges": "+3/+2", "above_valence_band_eV": 1.7, "below_conduction_band_eV": 4.05}, {"charges": "+2/-1", "above_valence_band_eV": 1.92, "below_conduction_band_eV": 3.83}]}, "ground_state": {"method": "r²SCAN", "program": "our DFT code", "energy_above_hull_meV_per_atom": 0, "magnetic_order": "none"}, "notes_on_the_results": {"notes": ["Charges from +3 to −1 were calculated, in a supercell of 96 atoms whose images lie 10.9 Å apart. There, at one mean-value k-point, away from Γ, VASP relaxed 15 defect structures with PBEsol, and then, with r²SCAN, the best at each charge that the defect held. A relaxation stops, often at its first step in the second functional, once it is predicted to gain under 4 meV more in the first or 8 meV in the second, and that gain is counted. One that runs out of steps may have up to 50 meV left. The size correction (after Kumagai and Oba) uses a static permittivity of 14 to 26 by axis. Of two sites it is on the one that is lowest at a charge of −1, by 0.45 eV in PBEsol. Its other charges were started only there, and on another site its levels may differ.", "VASP then ran HSE06 on five of the defect's structures and on the perfect cell, with the atoms held. Those are the states that were stable in r²SCAN or might become so, and the hybrid hasn't tested any other charge. The valence-band top is the perfect cell's highest level, moved by r²SCAN's step from its k-point to the true top, and the gap of 5.8 eV is HSE06's by our DFT code. These values leave out spin–orbit coupling, which narrows the ground state's gap by 0.10 eV.", "As the Fermi level rises through the gap, the defect's charge goes from +3 to +2, then −1. (+3/+2) lies 1.70 eV above the valence-band top and 4.05 eV below the conduction-band bottom. (+2/−1) lies 1.92 eV above the valence-band top and 3.83 eV below the conduction-band bottom. It takes more than one electron at once (negative U), and there the charge +1 lies 0.03 eV higher and 0 lies 0.10 eV higher.", "Counting from the valence-band top, the study from r²SCAN's energies, in the same gap, has (+3/+2) at 1.56 eV; (+2/0) at 1.82 eV; (0/−1) at 1.90 eV.", "At a charge of −1, it has 2 Ta at 1.94 to 2.08 Å and 2 Lu at 2.27 to 2.41 Å, where O had 2 Ta at 1.98 to 2.20 Å and 2 Lu at 2.26 to 2.54 Å. At a charge of +2, with one unpaired electron and 63% of the atoms' spin on one N, it has 1 O at 1.39 Å and 2 Ta at 2.15 to 2.24 Å, where O had 2 Ta at 1.98 to 2.20 Å and 2 Lu at 2.26 to 2.54 Å (of which 2 Lu are now 3.07 Å away), and lies 0.9 Å off the site. At a charge of +3, it has 2 O at 1.45 Å, 1 Ta at 2.14 Å and 1 Lu at 2.40 Å, where O had 2 Ta at 1.98 to 2.20 Å and 2 Lu at 2.26 to 2.54 Å (of which 1 Lu is now 3.62 Å away and 1 Ta is now 3.55 Å away), and lies 1.5 Å off the site.", "At a charge of +3, HSE06 leaves a force of 0.7 eV/Å, net of any in the perfect cell, on an atom, so that state might gain up to some tenths of an eV by relaxing.", "No charge more positive than +3 was calculated, though it may reach one, so a level may be missing. Only the nearest neighbours are listed, so longer bonds may be left out."]}, "run_times": {"this_property": ["Our DFT code, r²SCAN single point (12 atoms, 72 k-points): 11 s on 4 vCPUs (Intel Xeon).", "Our DFT code, HSE06 single point with band energies (12 atoms, 40 k-points, bands at 5 k-points): 46 s on 16 vCPUs (AMD EPYC).", "Our DFT code, r²SCAN single point with band energies (12 atoms, 126 k-points, bands at 4 k-points): 14 s on 4 vCPUs (Intel Xeon Platinum 8259CL).", "Our DFT code, r²SCAN DFPT Γ-point phonons, permittivity and Born charges with their ground state (12 atoms, 72 k-points, further k-points of its own for the field's response): 4 s on one H100 GPU.", "pydefect, finite-size charge corrections, 20 runs: 2 to 3 s each on 4 vCPUs, summing to 49 s.", "Its runs, timed or not, include those on the perfect crystal, and the semilocal search for the defect's structures."]}}